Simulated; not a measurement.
{"formula": "BaBiTaO6", "space_group": "P-31c", "property": "band gap under pressure", "method": {"name": "r²SCAN, from cells of slightly less and more volume with the shape and atoms relaxed, at 0 K", "program": "dft", "known_error": "In our tests of r²SCAN on nine mostly stiff crystals without moments, the gap's dE/d ln V was on average 1.0 eV from the measured one and its dE/dP 7 meV per GPa, though a soft crystal's error per GPa can be many times that."}, "notes": ["The slopes leave out spin–orbit coupling, which can change them.", "The remaining notes are on the crystal's structure and ground state.", "The gap in r²SCAN is typically 20 to 30% too narrow, by our tests."], "values": {"gap_slope_with_pressure_meV_per_GPa": 31.0, "gap_slope_with_log_volume_eV": -2.26, "least_direct_gap_slope_with_log_volume_eV": -1.62, "hydrostatic_bulk_modulus_GPa": 72.7}, "structure": {"cell": {"a": 5.516, "c": 11.36}, "sites": [["Ba", "2b", 0, 0, 0], ["Bi", "2c", "1/3", "2/3", 0.25], ["Ta", "2d", "2/3", "1/3", 0.25], ["O", "12i", 0.0144, 0.3977, 0.6493]], "relaxed_in": "r²SCAN", "starting_structure": "a calculated one from the Alexandria database"}, "ground_state": {"method": "r²SCAN", "program": "dft", "energy_above_hull_meV_per_atom": 50, "band_gap_eV": 2.05, "band_gap_with_spin_orbit_eV": 2.08, "magnetic_order": "none"}, "notes_on_the_results": {"notes": ["With 2% less and more volume (steps of 0.02 in ln V), and the shape and atoms relaxed, the pressure changes by +1.51 and −1.40 GPa, which is a bulk modulus of 72.7 GPa. Each 1% of volume changes a by 0.14% and c by 0.72%.", "The r²SCAN gap changes by +44 meV when squeezed and by −46 meV when stretched, so dE/d ln V is −2.26 eV and dE/dP is 31.0 meV per GPa.", "The least direct gap changes by +32 meV when squeezed and by −33 meV when stretched, so its dE/d ln V is −1.62 eV and its dE/dP is 22.3 meV per GPa."]}, "run_times": {"this_property": ["r²SCAN relaxation in a fixed cell, 5 runs (18 atoms, 196 k-points): from 9 s (1 step) to 15 s (4 steps) on 16 vCPUs (AMD EPYC), summing to 60 s.", "r²SCAN single point with band energies, 3 runs (18 atoms, 32 k-points, bands at 32 k-points): 13 to 15 s each on 4 vCPUs (AMD EPYC), summing to 41 s.", "Together these used 19 vCPU-minutes."]}}